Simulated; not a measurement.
{"series": "Core levels of the products of the adsorption of the dimethylaminosilanes on bare amorphous InGaZnO₄", "what_changes": "the number of amino groups", "about": "These values are gathered from the members' own records, and the series may have further members that aren't given here. A pair of members is compared in the methods that have both. The methods disagree on it if two put it in opposite orders, each by more than any stated margin, and it's otherwise too close to tell if one is within that margin. Signs are counted likewise. A percentage is null where the mean size is within the margin. Agreement between methods doesn't show that they're right.", "quantities": [{"quantity": "Si 2p3/2 binding energy from the clean face's vacuum level, in eV", "methods_and_checks": ["Plane-wave PAW DFT in VASP 6.6.1, as the difference of total energies with and without a core hole, corrected on a surface for the hole's periodic images. Each functional takes the same structure, which r²SCAN+rVV10 in our DFT code relaxed, mostly from a learned potential's proposal. Each element's binding energies are tied to one measured line, so the functionals' agreement on their size shows little, and it's their changes between members that test them. The runs have a frozen core, and on our test molecules r²SCAN's 2p shifts of Al, Si, P and S were on average 6 to 7% larger than all-electron PySCF's, by up to 0.6 eV, and some metals' were off by as large a share or more. A small shift whose initial- and final-state parts nearly cancel can be off by a larger one. A member with unlike atoms of an element gives the sort that its note names. Unless the quantity names an element, that atom can be of another element from one member to the next, as the one that binds comes first. Outside metals each face has its own zero, its vacuum level, so a change of binding energy between faces includes that of their potentials, and spectra wouldn't show it as it stands. Members can differ in their site and coverage, and their own records have the known errors."], "members": [{"member": "SiH4", "note": "2p3/2 of Si in SiH3, bonded to 3 H, and to O of the surface; its sort is unchecked against measurements", "r²SCAN": 106.32, "HSE06": 106.37, "PBEsol": 106.2}, {"member": "SiH3(NMe2)", "note": "2p3/2 of Si in C2H8NSi, bonded to 2 H and N, and to O of the surface; its sort is unchecked against measurements", "r²SCAN": 107.51, "HSE06": 107.6, "PBEsol": 107.37}, {"member": "SiH(NMe2)3", "note": "2p3/2 of Si in C6H18N3Si, bonded to 3 N, and to O of the surface; its sort is unchecked against measurements", "r²SCAN": 107.48, "HSE06": 107.57, "PBEsol": 107.3}], "agreement": {"margin": 0.1, "all methods": {"on_each_member's_sign": {"agree": 3, "disagree": 0}, "on_each_pair's_order": {"agree": 2, "disagree": 0, "too_close_to_tell": 1}}, "HSE06 against r²SCAN": {"on_each_member's_sign": {"agree": 3, "disagree": 0}, "on_each_pair's_order": {"agree": 2, "disagree": 0, "too_close_to_tell": 1}, "mean_difference": 0.0767, "mean_absolute_difference_as_percent_of_the_mean_size": 0.1, "mean_absolute_difference_in_changes_between_members_as_percent_of_their_mean_size": 3.4}, "PBEsol against r²SCAN": {"on_each_member's_sign": {"agree": 3, "disagree": 0}, "on_each_pair's_order": {"agree": 2, "disagree": 0, "too_close_to_tell": 1}, "mean_difference": -0.147, "mean_absolute_difference_as_percent_of_the_mean_size": 0.1, "mean_absolute_difference_in_changes_between_members_as_percent_of_their_mean_size": 5.0}}}, {"quantity": "shift of the named atom's line from the free molecule's, in eV", "methods_and_checks": ["Plane-wave PAW DFT in VASP 6.6.1, as the difference of total energies with and without a core hole, corrected on a surface for the hole's periodic images. Each functional takes the same structure, which r²SCAN+rVV10 in our DFT code relaxed, mostly from a learned potential's proposal. Each element's binding energies are tied to one measured line, so the functionals' agreement on their size shows little, and it's their changes between members that test them. The runs have a frozen core, and on our test molecules r²SCAN's 2p shifts of Al, Si, P and S were on average 6 to 7% larger than all-electron PySCF's, by up to 0.6 eV, and some metals' were off by as large a share or more. A small shift whose initial- and final-state parts nearly cancel can be off by a larger one. A member with unlike atoms of an element gives the sort that its note names. Unless the quantity names an element, that atom can be of another element from one member to the next, as the one that binds comes first. Outside metals each face has its own zero, its vacuum level, so a change of binding energy between faces includes that of their potentials, and spectra wouldn't show it as it stands. Members can differ in their site and coverage, and their own records have the known errors."], "members": [{"member": "SiH4", "note": "2p3/2 of Si in SiH3, bonded to 3 H, and to O of the surface; counted from free SiH4's Si bonded to 4 H; its sort is unchecked against measurements", "r²SCAN": -0.78, "HSE06": -0.73, "PBEsol": -0.9}, {"member": "SiH3(NMe2)", "note": "2p3/2 of Si in C2H8NSi, bonded to 2 H and N, and to O of the surface; counted from free SiH3(NMe2)'s Si bonded to 3 H and N; its sort is unchecked against measurements", "r²SCAN": 0.8, "HSE06": 0.87, "PBEsol": 0.69}, {"member": "SiH(NMe2)3", "note": "2p3/2 of Si in C6H18N3Si, bonded to 3 N, and to O of the surface; counted from free SiH(NMe2)3's Si bonded to H and 3 N; its sort is unchecked against measurements", "r²SCAN": 1.32, "HSE06": 1.37, "PBEsol": 1.22}], "agreement": {"margin": 0.1, "all methods": {"on_each_member's_sign": {"agree": 3, "disagree": 0}, "on_each_pair's_order": {"agree": 3, "disagree": 0}}, "HSE06 against r²SCAN": {"on_each_member's_sign": {"agree": 3, "disagree": 0}, "on_each_pair's_order": {"agree": 3, "disagree": 0}, "mean_difference": 0.0567, "mean_absolute_difference_as_percent_of_the_mean_size": 5.9, "mean_absolute_difference_in_changes_between_members_as_percent_of_their_mean_size": 1.0}, "PBEsol against r²SCAN": {"on_each_member's_sign": {"agree": 3, "disagree": 0}, "on_each_pair's_order": {"agree": 3, "disagree": 0}, "mean_difference": -0.11, "mean_absolute_difference_as_percent_of_the_mean_size": 11.4, "mean_absolute_difference_in_changes_between_members_as_percent_of_their_mean_size": 1.0}}}, {"quantity": "shift from the substrate's own line, of a surface atom that the species has changed, in eV", "methods_and_checks": ["Plane-wave PAW DFT in VASP 6.6.1, as the difference of total energies with and without a core hole, corrected on a surface for the hole's periodic images. Each functional takes the same structure, which r²SCAN+rVV10 in our DFT code relaxed, mostly from a learned potential's proposal. Each element's binding energies are tied to one measured line, so the functionals' agreement on their size shows little, and it's their changes between members that test them. The runs have a frozen core, and on our test molecules r²SCAN's 2p shifts of Al, Si, P and S were on average 6 to 7% larger than all-electron PySCF's, by up to 0.6 eV, and some metals' were off by as large a share or more. A small shift whose initial- and final-state parts nearly cancel can be off by a larger one. A member with unlike atoms of an element gives the sort that its note names. Unless the quantity names an element, that atom can be of another element from one member to the next, as the one that binds comes first. Outside metals each face has its own zero, its vacuum level, so a change of binding energy between faces includes that of their potentials, and spectra wouldn't show it as it stands. Members can differ in their site and coverage, and their own records have the known errors."], "members": [{"member": "SiH4", "note": "1s of surface O bonded to Ga, and to Si of the species; its sort is unchecked against measurements", "r²SCAN": 0.39, "HSE06": 0.37, "PBEsol": 0.38}, {"member": "SiH3(NMe2)", "note": "2p3/2 of surface Zn bonded to 3 O, and to N of the species; its sort is unchecked against measurements", "r²SCAN": 0.12, "HSE06": 0.12, "PBEsol": 0.15}, {"member": "SiH(NMe2)3", "note": "2p3/2 of surface Zn bonded to 3 O, and to N of the species; its sort is unchecked against measurements", "r²SCAN": 0.09, "HSE06": 0.09, "PBEsol": 0.09}], "agreement": {"margin": 0.1, "all methods": {"on_each_member's_sign": {"agree": 2, "disagree": 0, "too_close_to_tell": 1}, "on_each_pair's_order": {"agree": 2, "disagree": 0, "too_close_to_tell": 1}}, "HSE06 against r²SCAN": {"on_each_member's_sign": {"agree": 2, "disagree": 0, "too_close_to_tell": 1}, "on_each_pair's_order": {"agree": 2, "disagree": 0, "too_close_to_tell": 1}, "mean_difference": -0.00667, "mean_absolute_difference_as_percent_of_the_mean_size": 3.3, "mean_absolute_difference_in_changes_between_members_as_percent_of_their_mean_size": 6.7}, "PBEsol against r²SCAN": {"on_each_member's_sign": {"agree": 2, "disagree": 0, "too_close_to_tell": 1}, "on_each_pair's_order": {"agree": 2, "disagree": 0, "too_close_to_tell": 1}, "mean_difference": 0.00667, "mean_absolute_difference_as_percent_of_the_mean_size": 6.7, "mean_absolute_difference_in_changes_between_members_as_percent_of_their_mean_size": 13.3}}}, {"quantity": "N 1s binding energy from the clean face's vacuum level, in eV", "methods_and_checks": ["Plane-wave PAW DFT in VASP 6.6.1, as the difference of total energies with and without a core hole, corrected on a surface for the hole's periodic images. Each functional takes the same structure, which r²SCAN+rVV10 in our DFT code relaxed, mostly from a learned potential's proposal. Each element's binding energies are tied to one measured line, so the functionals' agreement on their size shows little, and it's their changes between members that test them. The runs have a frozen core, and on our test molecules r²SCAN's 2p shifts of Al, Si, P and S were on average 6 to 7% larger than all-electron PySCF's, by up to 0.6 eV, and some metals' were off by as large a share or more. A small shift whose initial- and final-state parts nearly cancel can be off by a larger one. A member with unlike atoms of an element gives the sort that its note names. Unless the quantity names an element, that atom can be of another element from one member to the next, as the one that binds comes first. Outside metals each face has its own zero, its vacuum level, so a change of binding energy between faces includes that of their potentials, and spectra wouldn't show it as it stands. Members can differ in their site and coverage, and their own records have the known errors."], "members": [{"member": "SiH3(NMe2)", "note": "1s of N in C2H8NSi, bonded to 2 C and Si, and to Zn of the surface; its sort is unchecked against measurements", "r²SCAN": 405.52, "HSE06": 405.62, "PBEsol": 405.59}, {"member": "SiH(NMe2)3", "note": "1s of N in C6H18N3Si, bonded to 2 C and Si, and to Zn of the surface; its sort is unchecked against measurements", "r²SCAN": 405.26, "HSE06": 405.38, "PBEsol": 405.32}], "agreement": {"margin": 0.1, "all methods": {"on_each_member's_sign": {"agree": 2, "disagree": 0}, "on_each_pair's_order": {"agree": 1, "disagree": 0}}, "HSE06 against r²SCAN": {"on_each_member's_sign": {"agree": 2, "disagree": 0}, "on_each_pair's_order": {"agree": 1, "disagree": 0}, "mean_difference": 0.11, "mean_absolute_difference_as_percent_of_the_mean_size": 0.0, "mean_absolute_difference_in_changes_between_members_as_percent_of_their_mean_size": 7.7}, "PBEsol against r²SCAN": {"on_each_member's_sign": {"agree": 2, "disagree": 0}, "on_each_pair's_order": {"agree": 1, "disagree": 0}, "mean_difference": 0.065, "mean_absolute_difference_as_percent_of_the_mean_size": 0.0, "mean_absolute_difference_in_changes_between_members_as_percent_of_their_mean_size": 3.8}}}, {"quantity": "C 1s binding energy from the clean face's vacuum level, in eV", "methods_and_checks": ["Plane-wave PAW DFT in VASP 6.6.1, as the difference of total energies with and without a core hole, corrected on a surface for the hole's periodic images. Each functional takes the same structure, which r²SCAN+rVV10 in our DFT code relaxed, mostly from a learned potential's proposal. Each element's binding energies are tied to one measured line, so the functionals' agreement on their size shows little, and it's their changes between members that test them. The runs have a frozen core, and on our test molecules r²SCAN's 2p shifts of Al, Si, P and S were on average 6 to 7% larger than all-electron PySCF's, by up to 0.6 eV, and some metals' were off by as large a share or more. A small shift whose initial- and final-state parts nearly cancel can be off by a larger one. A member with unlike atoms of an element gives the sort that its note names. Unless the quantity names an element, that atom can be of another element from one member to the next, as the one that binds comes first. Outside metals each face has its own zero, its vacuum level, so a change of binding energy between faces includes that of their potentials, and spectra wouldn't show it as it stands. Members can differ in their site and coverage, and their own records have the known errors."], "members": [{"member": "SiH3(NMe2)", "note": "1s of C in C2H8NSi, bonded to 3 H and N; the mean of 1 at 291.84 and 1 at 292.09 in r²SCAN; its sort is unchecked against measurements", "r²SCAN": 291.96, "HSE06": 292.06, "PBEsol": 291.83}, {"member": "SiH(NMe2)3", "note": "1s of C in C6H18N3Si, bonded to 3 H and N; the mean of 5 at 291.79 and 1 at 291.88 in r²SCAN; its sort is unchecked against measurements", "r²SCAN": 291.8, "HSE06": 291.88, "PBEsol": 291.71}], "agreement": {"margin": 0.1, "all methods": {"on_each_member's_sign": {"agree": 2, "disagree": 0}, "on_each_pair's_order": {"agree": 1, "disagree": 0}}, "HSE06 against r²SCAN": {"on_each_member's_sign": {"agree": 2, "disagree": 0}, "on_each_pair's_order": {"agree": 1, "disagree": 0}, "mean_difference": 0.09, "mean_absolute_difference_as_percent_of_the_mean_size": 0.0, "mean_absolute_difference_in_changes_between_members_as_percent_of_their_mean_size": 12.5}, "PBEsol against r²SCAN": {"on_each_member's_sign": {"agree": 2, "disagree": 0}, "on_each_pair's_order": {"agree": 1, "disagree": 0}, "mean_difference": -0.11, "mean_absolute_difference_as_percent_of_the_mean_size": 0.0, "mean_absolute_difference_in_changes_between_members_as_percent_of_their_mean_size": 25.0}}}]}